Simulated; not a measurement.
{"material": "amorphous Ga₅₂In₃₅W₁₃ oxide", "family": "amorphous oxide semiconductors", "design": {"base": "Ga", "second": "In", "second_percent": 35, "third": "W", "third_percent": 13, "fourth": null, "fourth_percent": 0}, "nominal_atomic_percent": {"Ga": 19.29, "In": 12.99, "O": 62.89, "W": 4.82}, "method": "One cell of this glass, which learned potentials quenched from the melt and DFT then relaxed. One cell's values scatter about the glass's. Springs kept the hot anions from pairing. So fast a quench leaves more disorder than a real glass has, and the composition may really crystallise or unmix. VASP then calculated the cells in r²SCAN+rVV10 at one k-point, without spin. A cell counts as relaxed if no force is over 0.15 eV/Å. A learned potential proposes how the ions follow a strain or a field, and directions in which it slides are pinned. That can leave one cell's modulus a fifth too high. The moduli are Voigt's averages, an upper bound. Neighbours are counted within 1.32 times the cation's usual distance to its three nearest anions, and their means are over the cations. The mean bond length averages each kind of bond's median. The formation energy is from the elements' crystals and molecules, whose runs had their own cutoff and k-meshes, with no correction. The electrons' responses are plain r²SCAN's. The spectrum is of independent electrons on a finer mesh, with the empty bands raised by HSE06's shift. Tauc's line is fitted where α is 30,000 to 200,000 per cm, and no gap is given where it ends well below the cells' lowest transitions. The index is at 633 nm, from ε∞ in a finite field, with that spectrum's dispersion.", "check_against_measurements": {"summary": "Against measurements on dense films and bulk glasses of oxides and oxynitrides, this method's mean error, and its root-mean-square error in a change, were: density 1% low and 5% (45 cases); Young's modulus 18% low and 21% (29 cases); index 1% high and 3% (34 cases); dielectric constant κ 3% low and 37% (76 cases); Tauc gap 13% low and 23% (31 cases, and 1 with no value). Over amorphous materials of all sorts, they were 1% high and 2% for 50 bond lengths, and 1% high and 13% for 53 coordination numbers. No formation energy or thermal conductivity was compared.", "properties": {"density": {"bar": "met", "least_change_taken_as_resolved": "12%"}, "Young's modulus": {"bar": "missed, with an error in a change of 21% (23% among films), against a bar of 11% and 64% for predicting no change", "least_change_taken_as_resolved": "26%"}, "refractive index": {"bar": "missed, with an error in a change of 4.1% among films, against a bar of 3.5% and 19% for predicting no change", "least_change_taken_as_resolved": "7%"}, "dielectric constant κ": {"bar": "missed, with an error in a change of 37% (45% among films), against a bar of 15% and 90% for predicting no change", "least_change_taken_as_resolved": "57%"}, "mean bond length": {"bar": "missed, with an error in a change of 2.7% among films, against a bar of 2% and 22% for predicting no change", "least_change_taken_as_resolved": "4%"}, "mean coordination number": {"bar": "missed, with an error in a change of 13% (15% among films), against a bar of 10% and 69% for predicting no change", "least_change_taken_as_resolved": "17%"}}}, "atoms_in_the_cell": {"Ga": 20, "In": 12, "O": 63, "W": 5}, "density_g_per_cm3": 5.915, "youngs_modulus_gpa": 96.389, "mean_coordination": 4.892, "mean_bond_length_angstrom": 1.971, "formation_energy_ev_per_atom": -1.96, "bulk_modulus_gpa": 78.398, "shear_modulus_gpa": 37.213, "failures": [], "structure_from_the_learned_potential": {"cubic_cell_side_angstrom": 10.983, "positions_angstrom": {"Ga": [[6.365, 2.937, 1.431], [8.423, 4.939, 0.181], [8.429, 10.952, 10.265], [8.969, 8.79, 8.402], [2.659, 5.917, 4.751], [5.076, 5.301, 6.962], [1.627, 1.061, 9.261], [1.369, 3.108, 3.555], [4.198, 0.702, 7.066], [0.065, 4.321, 5.725], [2.897, 9.004, 6.217], [5.43, 9.86, 2.125], [10.517, 2.359, 0.6], [4.701, 3.958, 3.921], [3.23, 0.266, 4.25], [0.074, 0.649, 3.544], [9.856, 7.727, 0.465], [1.078, 1.169, 6.419], [8.391, 10.529, 3.208], [5.623, 8.4, 7.771]], "In": [[6.048, 1.213, 4.026], [3.367, 5.48, 1.435], [0.114, 7.579, 6.544], [9.551, 2.708, 8.664], [3.012, 7.411, 9.087], [6.703, 6.339, 2.387], [2.27, 0.07, 1.035], [6.803, 8.242, 10.677], [8.597, 5.88, 7.955], [4.727, 10.693, 9.979], [7.652, 3.491, 6.155], [8.941, 0.225, 6.493]], "O": [[6.888, 10.975, 2.304], [6.749, 8.745, 6.313], [2.44, 6.699, 10.948], [2.51, 1.188, 7.577], [1.941, 1.153, 3.172], [4.71, 10.33, 3.745], [0.83, 1.176, 0.088], [0.09, 1.294, 8.092], [5.071, 1.21, 8.593], [7.337, 7.747, 8.678], [6.205, 3.239, 4.772], [5.027, 2.529, 2.61], [9.338, 9.057, 6.485], [10.021, 10.669, 2.464], [4.808, 3.825, 8.054], [2.071, 9.571, 2.547], [5.893, 8.139, 1.577], [4.881, 8.583, 9.559], [8.115, 1.952, 7.379], [2.555, 10.549, 9.946], [4.312, 1.356, 5.355], [10.07, 7.293, 8.36], [9.099, 1.636, 10.567], [2.029, 6.493, 2.904], [10.948, 4.479, 3.79], [1.141, 5.818, 5.865], [10.671, 0.555, 5.321], [2.782, 7.842, 4.773], [0.127, 3.568, 9.903], [1.154, 2.815, 5.449], [4.295, 10.779, 1.022], [7.784, 0.324, 4.786], [9.738, 4.028, 1.142], [1.897, 5.428, 8.807], [8.431, 8.717, 3.727], [7.953, 2.563, 2.39], [8.401, 5.26, 3.18], [9.082, 6.617, 5.802], [8.628, 10.571, 8.474], [4.4, 4.536, 10.671], [6.906, 5.267, 6.906], [4.378, 9.761, 7.093], [6.677, 6.863, 4.451], [1.76, 4.3, 0.809], [4.151, 5.063, 5.428], [9.199, 9.121, 10.487], [0.216, 8.395, 4.563], [10.692, 6.252, 10.693], [2.965, 2.383, 9.949], [9.105, 2.955, 4.733], [10.803, 2.317, 2.569], [10.941, 7.947, 1.896], [6.753, 10.321, 10.588], [4.499, 6.917, 7.592], [2.111, 10.541, 5.508], [2.82, 4.17, 3.496], [9.773, 4.254, 7.044], [8.43, 4.449, 9.436], [5.877, 2.284, 10.746], [8.222, 6.809, 0.646], [6.806, 4.674, 0.994], [4.884, 5.466, 2.767], [1.841, 8.306, 7.568]], "W": [[1.044, 5.1, 10.332], [9.238, 3.713, 3.108], [1.236, 8.11, 3.156], [4.582, 3.068, 9.682], [7.909, 7.883, 5.223]]}}, "structure_relaxed_by_dft": {"cubic_cell_side_angstrom": 10.968, "positions_angstrom": {"Ga": [[6.369, 2.965, 1.427], [8.426, 4.987, 0.184], [8.365, 10.951, 10.26], [8.965, 8.801, 8.419], [2.66, 5.903, 4.742], [5.054, 5.271, 6.984], [1.587, 0.982, 9.24], [1.37, 3.098, 3.507], [4.186, 0.738, 7.044], [0.052, 4.3, 5.694], [2.899, 9.015, 6.208], [5.446, 9.892, 2.08], [10.499, 2.365, 0.576], [4.708, 3.944, 3.936], [3.246, 0.293, 4.21], [0.073, 0.641, 3.516], [9.866, 7.768, 0.471], [1.073, 1.156, 6.39], [8.404, 10.495, 3.191], [5.615, 8.37, 7.756]], "In": [[6.078, 1.229, 4.015], [3.351, 5.388, 1.47], [0.115, 7.56, 6.534], [9.52, 2.707, 8.655], [2.97, 7.415, 9.073], [6.687, 6.36, 2.415], [2.26, 0.079, 1.023], [6.751, 8.194, 10.663], [8.588, 5.894, 7.959], [4.672, 10.633, 9.925], [7.683, 3.531, 6.132], [8.923, 0.234, 6.498]], "O": [[6.92, 0.023, 2.267], [6.732, 8.747, 6.305], [2.442, 6.604, 10.921], [2.494, 1.221, 7.583], [1.946, 1.165, 3.126], [4.743, 10.351, 3.723], [0.795, 1.133, 0.067], [0.043, 1.23, 8.059], [5.079, 1.197, 8.586], [7.329, 7.728, 8.675], [6.234, 3.245, 4.762], [5.025, 2.527, 2.602], [9.31, 9.043, 6.476], [10.036, 10.612, 2.422], [4.749, 3.799, 8.078], [2.112, 9.573, 2.559], [5.864, 8.136, 1.589], [4.85, 8.524, 9.558], [8.091, 1.969, 7.352], [2.495, 10.42, 9.919], [4.312, 1.403, 5.331], [10.075, 7.298, 8.36], [9.053, 1.652, 10.554], [2.07, 6.488, 2.904], [10.965, 4.495, 3.74], [1.134, 5.804, 5.846], [10.643, 0.534, 5.293], [2.79, 7.841, 4.77], [0.124, 3.536, 9.892], [1.15, 2.796, 5.411], [4.281, 10.798, 0.989], [7.791, 0.309, 4.772], [9.73, 4.052, 1.147], [1.827, 5.449, 8.774], [8.426, 8.679, 3.698], [7.939, 2.587, 2.43], [8.404, 5.294, 3.177], [9.076, 6.594, 5.806], [8.489, 10.564, 8.453], [4.361, 4.452, 10.711], [6.886, 5.266, 6.933], [4.375, 9.772, 7.108], [6.668, 6.851, 4.482], [1.712, 4.262, 0.829], [4.133, 5.029, 5.441], [9.253, 9.167, 10.45], [0.229, 8.406, 4.571], [10.648, 6.243, 10.694], [3.014, 2.219, 10.035], [9.166, 2.997, 4.744], [10.766, 2.305, 2.543], [0.011, 7.935, 1.893], [6.7, 10.266, 10.593], [4.458, 6.903, 7.576], [2.133, 10.566, 5.495], [2.833, 4.151, 3.469], [9.767, 4.258, 7.053], [8.417, 4.46, 9.431], [5.957, 2.279, 10.718], [8.22, 6.856, 0.662], [6.797, 4.712, 0.99], [4.888, 5.462, 2.787], [1.823, 8.323, 7.551]], "W": [[1.027, 5.097, 10.326], [9.246, 3.745, 3.09], [1.272, 8.109, 3.174], [4.59, 2.996, 9.699], [7.913, 7.885, 5.229]]}}, "run_times": ["melt and quench on the learned potential PET-MAD-S 1.6 (with VASP's single points, to correct its pressure), 6 runs (96 to 100 atoms): 2,846 to 4,047 s each on 16 vCPUs (AMD EPYC, Intel Xeon).", "r²SCAN+rVV10 relaxation in VASP, 6 runs (96 to 100 atoms): 2,800 to 11,835 s each on 16 vCPUs (AMD EPYC, Intel Xeon).", "r²SCAN response to a field in VASP, 4 runs (96 to 100 atoms): 2,089 to 4,163 s each on 16 vCPUs (AMD EPYC, Intel Xeon).", "r²SCAN+rVV10 force constants in VASP, 4 runs (96 to 100 atoms): 1,088 to 1,925 s each on 16 vCPUs (AMD EPYC, Intel Xeon).", "r²SCAN+rVV10 elastic constants in VASP, 6 runs (96 to 100 atoms): 2,641 to 4,323 s each on 16 vCPUs (AMD EPYC, Intel Xeon).", "HSE06 levels in VASP, 4 runs (96 to 100 atoms): 291 to 392 s each on 16 vCPUs (AMD EPYC, Intel Xeon).", "r²SCAN optical spectrum in VASP, 4 runs (96 to 100 atoms): 1,449 to 3,203 s each on 16 vCPUs (AMD EPYC, Intel Xeon)."]}